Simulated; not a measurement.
{"formula": "Zr6Rh5Cu", "space_group": "Immm", "property": "relaxed structure and formation energy", "method": {"name": "r²SCAN", "program": "dft", "known_error": "On alloys and other crystals with few anions or none in our tests, it missed measured formation enthalpies by 0.05 eV per atom and volumes by 1.5% on average. Its competing phases and elements may have used any of our builds. Put on one zero, their energies agreed within 0.13 meV per atom in nine of ten, but about one magnetic run in fifty ended in another state."}, "notes": ["A learned potential took the relaxation's first steps, and DFT finished it. No distortion of lower symmetry was looked for, except any that an order of spins or orbitals brings, so the crystal may be unstable against one.", "The hull is built from a list of measured and predicted phases of these elements, in the same method. Most of those were relaxed by a learned potential and then loosely by DFT, which in a few left the potential's cell as it was.", "In our tests the cohesive energies of 22 transition metals missed by 0.4 eV per atom on average, and a compound carries its elements' errors in proportion.", "The states at the Fermi level are averaged over about 0.1 eV.", "A label such as Zr1 counts that element's sites, in the structure's order.", "The formation energy is relative to ω-Zr (lower in r²SCAN than its usual form), fcc Rh and fcc Cu.", "Our list of phases has no other structure of this formula, so none was compared."], "values": {"formation_energy_eV_per_atom": -0.685, "energy_above_hull_meV_per_atom": 74, "cohesive_energy_eV_per_atom": 6.12, "band_gap_eV": 0.0, "states_at_fermi_level_per_eV_per_atom": 1.0, "unenhanced_sommerfeld_coefficient_mJ_per_K2_per_mol_of_atoms": 2.36, "density_g_per_cm3": 8.84, "volume_Å3_per_atom": 17.62, "magnetic_order": "none", "dimensions_of_bonding": 3, "is_polar": false, "nearest_neighbours_Å": {"Zr–Rh": 2.8, "Zr–Cu": 2.84}, "neighbours": {"Zr1": "6 Rh (2 at 2.81, 2 at 2.83 and 2 at 2.90 Å), 2 Cu at 2.84 Å and 6 Zr (4 at 3.26, 1 at 3.30 and 1 at 3.31 Å)", "Zr2": "7 Rh at 2.80 to 2.89 Å, 1 Cu at 2.84 Å and 6 Zr at 3.26 to 3.31 Å", "Rh1": "8 Zr at 2.83 Å, 2 Cu at 3.30 Å and 4 Rh at 3.31 Å", "Rh2": "8 Zr (2 at 2.80, 4 at 2.83 and 2 at 2.90 Å) and 6 Rh (2 at 3.26 and 4 at 3.31 Å)", "Rh3": "8 Zr (2 at 2.81, 4 at 2.84 and 2 at 2.89 Å), 2 Cu at 3.23 Å and 4 Rh (2 at 3.26 and 2 at 3.31 Å)", "Cu": "8 Zr at 2.84 Å and 6 Rh (4 at 3.23 and 2 at 3.30 Å)"}, "lowest_mixture_of_other_formulas": [{"formula": "ZrRh", "space_group": "Pnma", "share_of_atoms": 0.667, "formation_energy_eV_per_atom": -0.871, "structure_is_from": "the Materials Project"}, {"formula": "Zr2RhCu", "space_group": "P2_1/m", "share_of_atoms": 0.333, "formation_energy_eV_per_atom": -0.532, "structure_is_from": "Alexandria"}], "energy_above_that_mixture_meV_per_atom": 74}, "structure": {"cell": {"a": 4.606, "b": 6.61, "c": 13.894}, "sites": [["Zr", "4g", 0, 0.2493, 0], ["Zr", "8l", 0, 0.2505, 0.334], ["Rh", "2b", 0, 0.5, 0.5], ["Rh", "4i", 0, 0, 0.1714], ["Rh", "4j", 0.5, 0, 0.3371], ["Cu", "2c", 0.5, 0.5, 0]], "relaxed_in": "r²SCAN", "before_relaxation": {"source": "a calculated one from the Alexandria database", "space_group": "Immm", "cell": {"a": 4.657, "b": 6.617, "c": 14.024}, "sites": [["Zr", "4g", 0, 0.2492, 0], ["Zr", "8l", 0, 0.2506, 0.3341], ["Rh", "2b", 0, 0.5, 0.5], ["Rh", "4i", 0, 0, 0.1707], ["Rh", "4j", 0.5, 0, 0.3358], ["Cu", "2c", 0.5, 0.5, 0]]}}, "notes_on_the_results": {"notes": ["No lower state came from starting with parallel or opposed spins."]}, "run_times": {"relaxation_and_ground_state": ["The learned potential PET-MAD, first guess at the structure, which DFT may not use (12 atoms): 15 s on 4 vCPUs (Intel Xeon).", "r²SCAN single point, 18 runs (12 atoms): from 17 s (144 k-points, light settings) to 54 s (144 k-points, spin-polarised, light settings) on 4 vCPUs, summing to 9.4 min.", "r²SCAN single point, 2 runs: 10 s (12 atoms, 432 k-points) and 18 s (24 atoms, 72 k-points, spin-polarised, light settings) on 16 vCPUs (AMD EPYC).", "r²SCAN relaxation, 2 runs (12 atoms): 16 s (192 k-points, 6 steps) and 36 s (432 k-points, 8 steps) on 16 vCPUs (AMD EPYC).", "r²SCAN single point with band energies (12 atoms, 192 k-points, bands at 175 k-points): 14 s on 16 vCPUs (AMD EPYC).", "Together these used 64 vCPU-minutes."]}}